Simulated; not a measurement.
{"material": "amorphous Si₅₀B₃₉Ge₁₁ oxide", "nominal_atomic_percent": {"B": 13.9, "Ge": 3.92, "O": 64.35, "Si": 17.83}, "how_its_cells_were_made": "The learned potential PET-MAD-S 1.6 cooled 6 melts of about 101 atoms (starting temperature 4000 to 4400 K) at 110 to 120 K/ps, with its pressure corrected to DFT's, to 45% of their starting temperature, and then to 300 K in a few ps. VASP, in r²SCAN+rVV10 without spin, then relaxed each glass's atoms and volume at 0 K. Springs kept the hot anions from pairing. So fast a quench leaves more disorder than a real glass has, and the composition may really crystallise or unmix.", "cell": "Number 3 of 6. One cell's values scatter about the glass's.", "atoms_in_the_cell": {"B": 14, "Ge": 4, "O": 65, "Si": 18}, "structure": {"method": "A learned potential's quench, last relaxed in r²SCAN+rVV10 by our DFT code.", "cubic_cell_side_angstrom": 11.06, "positions_angstrom": {"B": [[9.59, 8.45, 1.44], [6.17, 1.99, 3.77], [2.6, 6.18, 3.69], [4.3, 6.97, 0.19], [2.37, 6.98, 7.28], [4.24, 9.21, 3.9], [6.3, 7.39, 1.43], [0.04, 7.53, 10.72], [3.04, 1.72, 3.08], [3.57, 0.41, 8.08], [6.64, 9.34, 7.3], [10.49, 9.65, 9.42], [9.66, 0.25, 5.01], [0.57, 10.4, 3.81]], "Ge": [[1.78, 11.05, 10.08], [0.91, 8.08, 5.22], [5.3, 2.26, 9.51], [5.05, 5.21, 9.67]], "O": [[5.98, 1.37, 2.57], [1.15, 9.76, 4.88], [7.13, 2.96, 3.91], [5.39, 2.17, 0.18], [8.81, 3.89, 8.6], [0.08, 10.76, 9.86], [3.51, 5.68, 4.6], [2.49, 5.6, 2.46], [1.39, 3.71, 1.02], [9.52, 3.75, 4.9], [10.64, 7.75, 0.93], [3.04, 0.88, 2.01], [6.73, 10.98, 0.47], [8.23, 5.99, 7.05], [3.84, 0.65, 6.77], [7.94, 6.83, 4.54], [0.83, 4.0, 3.63], [7.18, 8.36, 6.55], [4.34, 8.11, 10.44], [6.47, 4.7, 10.58], [2.93, 1.22, 4.36], [5.84, 6.17, 5.85], [5.69, 6.62, 8.82], [0.7, 6.36, 10.49], [10.51, 0.1, 3.96], [7.98, 2.1, 0.88], [9.91, 5.7, 3.19], [9.7, 10.51, 6.12], [3.59, 9.39, 2.69], [2.2, 6.05, 8.27], [8.7, 1.21, 4.92], [10.94, 8.39, 9.69], [8.49, 6.23, 9.7], [6.9, 2.09, 8.93], [7.59, 2.98, 6.51], [10.32, 7.59, 5.06], [4.62, 7.96, 4.3], [5.45, 1.61, 4.87], [9.12, 1.31, 7.89], [1.07, 3.99, 9.49], [5.03, 6.88, 1.34], [9.27, 8.26, 2.75], [9.41, 9.78, 8.6], [4.56, 3.74, 8.89], [2.47, 10.74, 8.48], [2.45, 10.08, 0.32], [1.79, 7.24, 3.97], [1.85, 1.69, 10.43], [4.34, 0.89, 9.09], [7.39, 6.64, 1.06], [8.87, 9.34, 0.67], [4.55, 10.22, 4.75], [3.6, 7.19, 6.72], [6.86, 8.71, 10.17], [1.08, 10.29, 2.55], [6.49, 8.71, 1.72], [8.88, 4.56, 0.56], [3.14, 3.06, 2.88], [5.49, 9.13, 8.05], [7.27, 10.55, 7.36], [9.81, 3.09, 2.43], [10.42, 2.53, 10.97], [1.29, 7.71, 6.86], [3.78, 5.81, 10.72], [10.62, 5.73, 8.18]], "Si": [[7.31, 6.82, 6.03], [8.87, 10.82, 7.5], [9.38, 7.08, 3.85], [5.56, 8.17, 9.35], [9.27, 3.04, 0.92], [10.29, 4.17, 3.54], [8.11, 2.58, 7.99], [9.03, 5.48, 8.35], [4.42, 6.77, 5.39], [7.26, 9.47, 0.49], [1.97, 4.08, 2.45], [7.79, 5.54, 10.99], [0.91, 2.97, 10.73], [2.57, 10.39, 1.91], [8.25, 2.75, 5.06], [0.88, 5.54, 9.1], [4.18, 0.66, 5.21], [6.53, 1.42, 1.04]]}}, "density": {"method": "The volume that VASP's r²SCAN+rVV10 gave after the learned potential's quench.", "known_error": "It was 4% from the measured density (root mean square) in 45 oxide glasses and dense films.", "g_per_cm3": 2.44}, "thermal_conductivity": {"method": "Calculated by the harmonic theory of Allen and Feldman, in r²SCAN+rVV10 without spin, by our plane-wave PAW DFT code. That relaxed the cell's atoms again at its volume, to 0.003 eV/Å, and found its force constants by perturbation theory, at 500 eV and Γ. They were interpolated to 4×4×4 wavevectors, with the long-ranged forces of the Born charges. A mode's diffusivity sums its couplings to the others by the heat flux, and we gave that sum's delta function a Gaussian's standard deviation of 1.7 meV, which is four spacings of the lower half of the modes. The modes have Bose–Einstein statistics, and the structure is frozen at every temperature. Anharmonicity, the long free paths of sound waves, any electrons' heat and a film's interfaces are left out.", "known_error": "It usually reads low, and it failed its check on films. For about 55 bulk oxide glasses at room temperature, it gave a median 0.8 of the measured value, and 0.65 to 1.1 for eight in ten. About a quarter of those were measured as diffusivities, which we multiplied by our own heat capacities. For 19 oxide and nitride films the median was 0.8 too, but that range was 0.5 to 1.6, and it predicted the changes between one laboratory's films no better than assuming none. In–Zn and In–Ga–Zn oxides read 0.45 to 0.75, and no oxide of Hf or Zr could be checked. Other temperatures are nearly unchecked, and the cold values can be much lower still, as Si₃N₄'s was at 100 K.", "at_300_k_w_per_m_k": 0.636, "along_x_y_and_z_at_300_k_w_per_m_k": [0.527, 0.685, 0.697], "by_temperature_w_per_m_k": {"100 K": 0.334, "150 K": 0.449, "200 K": 0.53, "250 K": 0.59, "300 K": 0.636, "400 K": 0.705, "500 K": 0.752, "600 K": 0.786}}, "dielectric_response": {"method": "Perturbation theory in r²SCAN+rVV10 by our DFT code, on a shifted 2×2×2 mesh, with the ions' part from the harmonic modes at Γ. One soft mode can dominate that part in a cell.", "known_error": "These weren't themselves checked against measurements. In 356 oxide cells both constants were a median 2% above those of a method in VASP, whose static constant erred by about 25% against measured oxides. That one was 1.6 to 1.8 times too high for five of nine films with much La or Zr, and only 0.4 to 0.6 of the four highest measured constants, those of Nb₂O₅, SrTa₂O₆, LaLuO₃ and a bismuth borate.", "electronic_dielectric_constant": 2.28, "static_dielectric_constant": 3.97, "mean_born_charges_e": {"B": 2.22, "Ge": 3.19, "O": -1.58, "Si": 3.29}}, "run_times": ["r²SCAN+rVV10 relaxation, perturbation theory with a field and Allen–Feldman sums in our DFT code (101 atoms): 531 s on 16 vCPUs (AMD EPYC)."]}